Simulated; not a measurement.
{"formula": "Mg6AgAl2", "space_group": "P-62m", "property": "relaxed structure and formation energy", "method": {"name": "r²SCAN", "program": "dft", "known_error": "On alloys and other crystals with few anions or none in our tests, it missed measured formation enthalpies by 0.05 eV per atom and volumes by 1.5% on average. Its competing phases and elements may have used any of our builds. Put on one zero, their energies agreed within 0.13 meV per atom in nine of ten, but about one magnetic run in fifty ended in another state."}, "notes": ["A learned potential took the relaxation's first steps, and DFT finished it. No distortion of lower symmetry was looked for, except any that an order of spins or orbitals brings, so the crystal may be unstable against one.", "The hull is built from a list of measured and predicted phases of these elements, in the same method. Most of those were relaxed by a learned potential and then loosely by DFT, which in a few left the potential's cell as it was.", "In our tests the cohesive energies of 22 transition metals missed by 0.4 eV per atom on average, and a compound carries its elements' errors in proportion.", "The states at the Fermi level are averaged over about 0.1 eV.", "A label such as Mg1 counts that element's sites, in the structure's order.", "The formation energy is relative to hcp Mg, fcc Ag and fcc Al.", "Our list of phases has no other structure of this formula, so none was compared."], "values": {"formation_energy_eV_per_atom": -0.046, "energy_above_hull_meV_per_atom": 24, "cohesive_energy_eV_per_atom": 2.3, "band_gap_eV": 0.0, "states_at_fermi_level_per_eV_per_atom": 0.38, "unenhanced_sommerfeld_coefficient_mJ_per_K2_per_mol_of_atoms": 0.9, "density_g_per_cm3": 2.83, "volume_Å3_per_atom": 20.05, "magnetic_order": "none", "dimensions_of_bonding": 3, "is_polar": false, "nearest_neighbours_Å": {"Mg–Ag": 2.79, "Mg–Al": 2.9}, "neighbours": {"Mg1": "4 Al at 3.00 Å, 1 Ag at 3.00 Å and 8 Mg (4 at 3.16, 2 at 3.19 and 2 at 3.22 Å)", "Mg2": "2 Ag at 2.79 Å, 2 Al at 2.90 Å and 8 Mg (4 at 3.16, 2 at 3.19 and 2 at 3.22 Å) [anticuboctahedron]", "Ag": "9 Mg (6 at 2.79 and 3 at 3.00 Å) and 2 Ag at 3.22 Å", "Al": "9 Mg (3 at 2.90 and 6 at 3.00 Å) and 2 Al at 3.22 Å"}, "lowest_mixture_of_other_formulas": [{"formula": "Mg3Al2", "space_group": "P4_132", "share_of_atoms": 0.522, "formation_energy_eV_per_atom": -0.018, "structure_is_from": "OQMD"}, {"formula": "Mg26Ag7", "space_group": "Fm-3", "share_of_atoms": 0.398, "formation_energy_eV_per_atom": -0.117, "structure_is_from": "the Materials Project"}, {"formula": "Mg3Ag2Al", "space_group": "Fd-3m", "share_of_atoms": 0.08, "formation_energy_eV_per_atom": -0.174, "structure_is_by_analogy": true}], "energy_above_that_mixture_meV_per_atom": 24}, "structure": {"cell": {"a": 8.04, "c": 3.224}, "sites": [["Mg", "3f", 0.3737, 0, 0], ["Mg", "3g", 0.7168, 0, 0.5], ["Ag", "1a", 0, 0, 0], ["Al", "2d", "1/3", "2/3", 0.5]], "relaxed_in": "r²SCAN", "before_relaxation": {"source": "a calculated one from the Alexandria database", "space_group": "P-62m", "cell": {"a": 8.245, "c": 3.113}, "sites": [["Mg", "3f", 0.3719, 0, 0], ["Mg", "3g", 0.7109, 0, 0.5], ["Ag", "1a", 0, 0, 0], ["Al", "2d", "1/3", "2/3", 0.5]]}}, "notes_on_the_results": {"notes": ["The relaxed crystal is itself among the listed phases, one from Alexandria.", "No lower state came from starting with parallel or opposed spins."]}, "run_times": {"relaxation_and_ground_state": ["The learned potential PET-MAD, first guess at the structure, which DFT may not use (9 atoms): 13 s on 4 vCPUs (Intel Xeon).", "r²SCAN single point, 8 runs (9 atoms): from 9 s (275 k-points, light settings) to 17 s (275 k-points, spin-polarised, light settings) on 4 vCPUs (AMD EPYC), summing to 1.7 min.", "r²SCAN single point, 3 runs (18 atoms, spin-polarised, light settings): from 7 s (150 k-points) to 14 s (198 k-points) on 16 vCPUs (AMD EPYC), summing to 32 s.", "r²SCAN relaxation (9 atoms, 300 k-points, 5 steps): 19 s on 4 vCPUs (AMD EPYC).", "r²SCAN relaxation (9 atoms, 576 k-points, 5 steps): 12 s on 16 vCPUs (AMD EPYC).", "r²SCAN single point with band energies (9 atoms, 300 k-points, bands at 118 k-points): 21 s on 4 vCPUs (AMD EPYC).", "Together these used 22 vCPU-minutes."]}}